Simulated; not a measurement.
{"film": "hydrogenated amorphous silicon nitride (SiN:H) with 20% H", "guest": "Ru", "method": "Plane-wave PAW DFT in our DFT code, at Γ, in fixed periodic cells with one added atom of the guest. Many starts were proposed by a learned potential, and r²SCAN found every structure here, with a cutoff of 330 eV, coarse grids and a held total spin. Energies are single points at those structures, with a free spin and the program's search for lower electronic states, in r²SCAN, r²SCAN+rVV10 and PBEsol at 570 eV, and in HSE06 and DD-PBE0 at 510 eV. (The cutoffs are smooth, and the program's warnings quote their upper ends, 10% higher.) Another method may prefer another site, spin or path than r²SCAN's. DD-PBE0 is PBE0 with 1/ε∞ of exact exchange, here 0.28. A full shell with a wide gap was tested for a magnetic state only in r²SCAN. There is no spin–orbit coupling, and no thermal or zero-point term. A cell's highest filled and lowest empty Kohn–Sham levels are given where they lie at the guest, shifted for its images, which can put them outside the gap.", "cells": "The film is modelled by 5 periodic cells, with no surface, which were chosen from 12 for a low energy and a wide gap. Each was built from chosen groups, with no dangling bond, by Wooten, Winer and Weaire's bond switching on our own rough springs, at a chosen 2.5 g/cm³, so its chemistry is assumed, and a deposited film has more defects. The learned potential PET-MAD-S 1.6 then relaxed each, with or without a brief anneal, and kept whichever of 40 or more local disturbances lowered it, and r²SCAN+rVV10 relaxed it to zero stress. This record uses 4 of them. Once relaxed, the fourth has one twofold N.", "check_against_measurements": "We found no measured energy of solution or charge level to check these against. Ten ions' bonds in silica, two silicate glasses and As₂Se₃ were a mean of 3.7% from those in X-ray absorption, and mostly too long, which missed our mark of 3%. The measured ions have compensating charges nearby, which these lack, and six are in a glass of another composition.", "known_errors": "Cells scatter by a median 0.14 eV, and in 10 trials another seed's first search moved the stablest energy by a mean of 0.15 eV (each about 6% of a typical one), and at worst by 0.65 eV. In cells four times as large, 9 energies at charge +1 moved by a mean of 0.02 eV (about 1%), 16 at +2 by 0.10 eV (2%), and 10 at higher charges by 0.25 eV (5%), and at worst by 0.53 eV. About a tenth of charged sites have a potential that is centred away from the guest, and can be further off. VASP's r²SCAN, at the same structures, differed from 21 energies of solution by a mean of 0.04 eV (1.5%). A search twice as hard found a site over 0.1 eV lower for 16 of 81 charges, and ended that much higher for 3. Real films have rarer and deeper sites, and other defects, than a few small cells do, and their density may differ.", "film_alone": {"atoms_in_a_cell": {"Si": 44, "N": 62, "H": 26}, "density_g_per_cm3": 2.55, "r²SCAN_permittivity_at_Γ_as_a_median_of_three_cells": {"static": 6.71, "optical": 3.53}, "gap_at_Γ_eV": {"r²SCAN": 4.3, "r²SCAN+rVV10": 4.19, "PBEsol": 3.71, "HSE06": 5.17, "DD-PBE0": 6.19}, "flaws_summed_over_these_cells": {"N with 4 bonds": 1, "N with 2 bonds": 1}}, "definitions": "An energy of solution is that of moving one atom from its own crystal (hcp Ru, relaxed in each semilocal method on a dense mesh), or from the vacuum, to the lowest site found in a cell. Any electrons go to or from the middle of that method's gap. A real contact sets another Fermi level, and each eV higher adds the charge × 1 eV, so a negative energy needn't mean that the metal dissolves. A charge is the whole cell's, and needn't be the guest's oxidation state. Its images are corrected by Kumagai and Oba's scheme. Charges from −1 to +4 were tried. A learned potential relaxed over 100 starts in a cell, in its voids and its bonds, and at each charge r²SCAN relaxed the lowest few and some others. In cell 2 r²SCAN also started from low sites found there for Ru and Y. In cell 4 r²SCAN also started from low sites found there for Ir. In cell 1 r²SCAN also started from low sites found there for Rh. The guest replaces no atom, so a slow reaction with the film could end lower. A charge has values only if r²SCAN leaves no loose electron, hole or spin in the film in at least half of the cells, though the film's own bonds may take up or give a pair of electrons. A level under 0 or over the gap lies in a band. Two of the film's atoms count as bonded up to 0.33 Å over their covalent radii's sum, unless both are Si, Ge, B or P and they share two or more N, O or C neighbours. A bond is listed as broken or made only if their distance also changes by over 0.5 Å, and a metal's contacts with metals, Si or Ge aren't listed.", "stablest_charge_at_mid-gap": {"r²SCAN": "0", "r²SCAN+rVV10": "0", "PBEsol": "0", "HSE06": "0", "DD-PBE0": "0"}, "its_mean_energy_of_solution_eV": {"from_its_crystal": {"r²SCAN": 1.66, "r²SCAN+rVV10": 1.65, "PBEsol": 1.68}, "from_the_free_atom": {"r²SCAN": -4.61, "r²SCAN+rVV10": -5.02, "PBEsol": -6.08, "HSE06": -3.93, "DD-PBE0": -3.79}}, "references'_moments_μB": {"the_free_atom": 4.0}, "mean_charge_levels_over_the_valence_edge_eV": {"r²SCAN": {"+4/+3": -0.96, "+3/+2": -0.34, "+2/+1": 0.62, "+1/0": 1.17, "0/−1": 2.46}, "r²SCAN+rVV10": {"+4/+3": -0.95, "+3/+2": -0.34, "+2/+1": 0.62, "+1/0": 1.19, "0/−1": 2.46}, "PBEsol": {"+4/+3": -1.04, "+3/+2": -0.49, "+2/+1": 0.51, "+1/0": 0.98, "0/−1": 2.47}, "HSE06": {"+4/+3": -0.28, "+3/+2": 0.18, "+2/+1": 1.29, "+1/0": 1.88, "0/−1": 3.08}, "DD-PBE0": {"+4/+3": 0.26, "+3/+2": 0.67, "+2/+1": 1.84, "+1/0": 2.44, "0/−1": 3.59}}, "methods_agree_on": {"the_stablest_charge": true, "the_sign_from_its_crystal": true, "the_sign_from_the_free_atom": true}, "by_charge": {"−1": {"mean_from_its_crystal_eV": {"r²SCAN": 1.98, "r²SCAN+rVV10": 2.01, "PBEsol": 2.29}, "mean_from_the_free_atom_eV": {"r²SCAN": -4.29, "r²SCAN+rVV10": -4.66, "PBEsol": -5.47, "HSE06": -3.43, "DD-PBE0": -3.3}, "r²SCAN_lowest_sites": {"cell 1": {"charge_correction_in_that_eV": 0.24, "film's_bonds_changed": {"broken": {"Si–N": 1}}, "neighbours_Å": "H 1.60, N 1.99, Si 2.24", "guest's_Bader_charge_e": -0.48, "cell's_moment_μB": 1.0, "guest's_Hirshfeld_moment_μB": 0.86, "highest_filled_level": {"over_the_film's_valence_edge_eV": 1.43, "share_on_the_guest": 0.53}, "lowest_empty_level": {"over_the_film's_valence_edge_eV": 2.84, "share_on_the_guest": 0.67}, "atoms_within_3.6_Å_of_the_guest_xyz": "H 1.59 0.16 0.03; N -1.61 -0.50 -1.06; Si -0.86 1.80 1.02; Si 1.41 0.30 1.79; H -0.07 1.39 -2.02; Si -1.42 0.75 -2.19; H 1.70 1.01 -1.98; H 0.18 2.72 1.51; H -0.98 -2.52 -1.61; H -0.21 -1.73 2.84; H 2.57 2.01 0.71; N -1.80 1.45 2.42; H 1.76 -2.94 -0.07; N 2.54 1.63 1.65; N 2.48 -1.09 2.11; Si -3.22 -0.92 -0.87; N 0.56 0.58 3.40; N -1.88 2.95 0.18"}, "cell 2": {"from_its_crystal_eV": 2.71, "charge_correction_in_that_eV": 0.21, "film's_bonds_changed": {"broken": {"Si–N": 1}, "made": {"Si–N": 1}}, "neighbours_Å": "H 1.77, N 2.15, N 2.19, Si 2.36, N 2.49, Si 2.56", "guest's_Bader_charge_e": -0.06, "cell's_moment_μB": 1.0, "guest's_Hirshfeld_moment_μB": 0.8, "highest_filled_level": {"over_the_film's_valence_edge_eV": 1.79, "share_on_the_guest": 0.57}, "lowest_empty_level": {"over_the_film's_valence_edge_eV": 3.42, "share_on_the_guest": 0.61}, "atoms_within_3.6_Å_of_the_guest_xyz": "H -0.41 -0.62 1.61; N 1.53 1.50 0.13; N -0.22 -1.98 -0.92; H -1.03 0.88 1.76; Si 0.27 0.94 -2.14; N -2.48 0.28 -0.05; Si 1.11 -0.82 2.08; Si 1.43 -2.10 -0.28; Si 0.55 2.45 1.26; N -0.72 1.77 2.15; Si 2.88 0.39 0.26; H -2.70 1.05 0.58; Si -0.55 -1.45 -2.55; N 1.34 -2.43 1.42; N 2.89 -1.16 -0.55; Si -2.55 0.76 -1.78; N -1.27 1.73 -2.44; N 2.59 0.21 2.06; N -2.15 -0.78 -2.44; N 0.42 -0.29 -3.33; N 1.69 1.90 -2.32; N 0.08 3.46 -0.04; N -2.14 -2.59 0.85; Si -3.22 -1.22 0.57"}, "cell 3": {"charge_correction_in_that_eV": 0.21, "film's_bonds_changed": {"broken": {"Si–N": 3, "N–H": 1}, "made": {"Si–N": 2}}, "neighbours_Å": "H 1.55, N 2.00, Si 2.23, N 2.30, N 2.46, Si 2.59", "guest's_Bader_charge_e": -0.01, "cell's_moment_μB": 1.0, "guest's_Hirshfeld_moment_μB": 0.76, "highest_filled_level": {"over_the_film's_valence_edge_eV": 1.18, "share_on_the_guest": 0.45}, "lowest_empty_level": {"over_the_film's_valence_edge_eV": 2.83, "share_on_the_guest": 0.63}, "atoms_within_3.6_Å_of_the_guest_xyz": "H 1.45 0.33 -0.44; N 0.14 -1.79 -0.89; Si -0.49 0.64 -2.08; N -0.81 2.06 0.64; N -2.14 -1.20 0.17; Si -0.83 -2.40 0.32; Si -0.68 1.24 2.17; N 1.11 1.07 2.34; N -0.30 -2.10 1.93; Si -2.80 -0.50 -1.23; Si -1.96 2.38 -0.62; N -1.91 0.10 2.50; N -1.76 -0.43 -2.58; N -0.94 2.34 -2.07; H 1.37 0.31 2.97; N 0.76 0.48 -3.17; N 1.73 2.85 0.37; N -3.12 1.13 -0.76; H 0.54 -2.64 2.13; Si 0.93 -2.51 -2.19; Si 2.29 0.10 -2.64; Si -3.09 -0.83 1.61"}, "cell 4": {"from_its_crystal_eV": 0.75, "charge_correction_in_that_eV": 0.26, "film's_bonds_changed": {"broken": {"Si–N": 3, "Si–H": 2}, "made": {"Si–N": 2, "Si–H": 1}}, "neighbours_Å": "H 1.62, N 2.17, Si 2.25, Si 2.31", "guest's_Bader_charge_e": -0.52, "cell's_moment_μB": 1.0, "guest's_Hirshfeld_moment_μB": 0.87, "highest_filled_level": {"over_the_film's_valence_edge_eV": 1.94, "share_on_the_guest": 0.64}, "lowest_empty_level": {"over_the_film's_valence_edge_eV": 3.55, "share_on_the_guest": 0.65}}}}, "0": {"mean_from_its_crystal_eV": {"r²SCAN": 1.66, "r²SCAN+rVV10": 1.65, "PBEsol": 1.68}, "mean_from_the_free_atom_eV": {"r²SCAN": -4.61, "r²SCAN+rVV10": -5.02, "PBEsol": -6.08, "HSE06": -3.93, "DD-PBE0": -3.79}, "r²SCAN_lowest_sites": {"cell 1": {"from_its_crystal_eV": 1.85, "film's_bonds_changed": {"broken": {"Si–H": 2, "Si–N": 1}}, "neighbours_Å": "H 1.58, H 1.60, N 2.01, H 2.02, Si 2.14", "guest's_Bader_charge_e": -0.54, "cell's_moment_μB": 0, "lowest_empty_level": {"over_the_film's_valence_edge_eV": 2.74, "share_on_the_guest": 0.34}, "atoms_within_3.6_Å_of_the_guest_xyz": "H -0.26 -1.00 1.19; H 1.55 0.37 0.04; N -1.61 -0.73 -0.95; H -0.07 1.08 -1.70; Si -1.12 1.49 1.05; Si 1.42 0.12 1.85; Si -1.47 0.51 -2.09; H 1.73 0.95 -1.96; H -1.02 -2.70 -1.46; N -1.84 1.28 2.54; N -1.92 2.78 0.29; H 2.82 1.70 0.83; N 2.65 1.35 1.76; N 2.40 -1.32 2.13; N 0.56 0.42 3.44; Si -3.24 -1.13 -0.75; H -0.28 -1.96 2.92; H 1.72 -3.12 0.01; N 2.59 0.61 -2.37"}, "cell 2": {"from_its_crystal_eV": 2.29, "film's_bonds_changed": {"broken": {"Si–H": 2}, "made": {"Si–H": 1}}, "guest's_Bader_charge_e": -0.29, "cell's_moment_μB": 0, "highest_filled_level": {"over_the_film's_valence_edge_eV": 0.89, "share_on_the_guest": 0.61}, "lowest_empty_level": {"over_the_film's_valence_edge_eV": 3.07, "share_on_the_guest": 0.31}, "atoms_within_3.6_Å_of_the_guest_xyz": "H 0.24 0.21 -1.56; H 0.54 1.48 -0.27; H -1.00 -1.60 0.08; N -0.63 -0.42 2.21; Si -1.99 1.25 0.06; Si 1.78 1.06 1.20; H 1.53 -0.66 -2.10; Si -0.60 1.35 2.58; Si -1.55 -2.28 -1.15; N -1.53 2.26 1.41; Si 0.95 -1.26 2.68; H -2.05 -0.39 -2.43; N -3.08 0.18 0.90; N 2.34 -0.32 2.19; Si -2.42 -0.88 2.15; N 1.06 1.94 2.55; H -0.96 3.06 1.16; H 2.89 1.72 -0.61; N -2.49 -1.21 -2.04; N -0.24 -2.72 -2.10"}, "cell 3": {"from_its_crystal_eV": 1.96, "film's_bonds_changed": {"broken": {"Si–N": 1}, "made": {"Si–N": 1}}, "neighbours_Å": "H 1.65, N 2.12, N 2.12, Si 2.24, N 2.55", "guest's_Bader_charge_e": -0.11, "cell's_moment_μB": 0, "highest_filled_level": {"over_the_film's_valence_edge_eV": 0.66, "share_on_the_guest": 0.71}, "lowest_empty_level": {"over_the_film's_valence_edge_eV": 3.33, "share_on_the_guest": 0.49}, "atoms_within_3.6_Å_of_the_guest_xyz": "H 0.82 -1.06 0.96; N 0.80 -0.01 -1.96; N -0.76 1.76 -0.92; Si -2.12 -0.66 0.30; Si 0.74 -2.18 -0.37; N -1.59 -0.40 1.95; H -0.64 2.46 -0.20; H -1.53 0.59 2.12; Si 2.49 -0.49 -1.64; Si 0.60 1.82 -2.34; H 1.99 1.54 1.77; N -0.26 -2.52 -1.80; N 3.11 0.61 -0.45; Si -0.06 -1.25 -2.97; N -2.29 -2.41 0.21; N 2.44 -2.07 -0.95; H 0.52 -3.36 0.48; N 1.64 2.84 -1.28; N -3.54 0.41 0.20"}, "cell 4": {"from_its_crystal_eV": 0.56, "film's_bonds_changed": {"broken": {"Si–N": 3, "Si–H": 2}, "made": {"Si–N": 2, "Si–H": 1}}, "neighbours_Å": "H 1.60, N 2.08, N 2.31, Si 2.36, N 2.52", "guest's_Bader_charge_e": -0.04, "cell's_moment_μB": 0, "highest_filled_level": {"over_the_film's_valence_edge_eV": 1.1, "share_on_the_guest": 0.61}, "lowest_empty_level": {"over_the_film's_valence_edge_eV": 3.04, "share_on_the_guest": 0.51}, "atoms_within_3.6_Å_of_the_guest_xyz": "H -0.49 -0.39 -1.47; N 1.45 1.44 0.40; N 0.34 0.20 2.28; Si 1.65 -0.98 -1.37; Si -0.43 1.60 -1.74; N -1.72 -1.45 1.13; H -2.45 -1.35 0.42; Si 1.79 1.20 2.02; N 0.61 -2.55 1.50; Si 0.66 -1.43 2.77; Si 1.29 2.99 -0.06; N -0.18 3.13 -0.92; Si -0.95 -2.98 0.97; H -1.84 1.62 -2.24; N 3.17 -0.23 -0.98; N 1.82 -2.80 -1.16; Si -0.90 0.99 3.32; N 1.73 -0.72 -3.06"}}}, "+1": {"mean_from_its_crystal_eV": {"r²SCAN": 2.64, "r²SCAN+rVV10": 2.55, "PBEsol": 2.56}, "mean_from_the_free_atom_eV": {"r²SCAN": -3.63, "r²SCAN+rVV10": -4.12, "PBEsol": -5.21, "HSE06": -3.22, "DD-PBE0": -3.13}, "r²SCAN_lowest_sites": {"cell 1": {"charge_correction_in_that_eV": 0.2, "film's_bonds_changed": {"broken": {"Si–H": 2}, "made": {"N–H": 1}}, "guest's_Bader_charge_e": -0.68, "cell's_moment_μB": 1.0, "guest's_Hirshfeld_moment_μB": 0.85, "highest_filled_level": {"over_the_film's_valence_edge_eV": -0.16, "share_on_the_guest": 0.58}, "lowest_empty_level": {"over_the_film's_valence_edge_eV": 1.41, "share_on_the_guest": 0.63}, "atoms_within_3.6_Å_of_the_guest_xyz": "H 0.67 1.27 -0.69; H -0.10 -1.07 1.58; Si 1.57 -1.27 -1.00; Si 1.34 1.45 1.28; H -2.30 0.92 0.29; Si 1.05 -2.13 1.62; H -1.32 -1.31 -2.24; N -1.13 -0.41 -2.69; N 1.50 -2.66 0.05; N 0.57 3.02 1.31; N 3.19 -0.62 -0.82; N 1.11 -1.92 -2.60; N 1.49 0.98 2.94; N -3.26 1.16 0.50"}, "cell 2": {"from_its_crystal_eV": 3.17, "charge_correction_in_that_eV": 0.25, "film's_bonds_changed": {"broken": {"Si–H": 1}}, "neighbours_Å": "H 1.57, N 2.13, N 2.19, N 2.23, Si 2.31, N 2.32", "guest's_Bader_charge_e": 0.28, "cell's_moment_μB": 1.0, "guest's_Hirshfeld_moment_μB": 0.61, "highest_filled_level": {"over_the_film's_valence_edge_eV": 0.74, "share_on_the_guest": 0.41}, "lowest_empty_level": {"over_the_film's_valence_edge_eV": 1.94, "share_on_the_guest": 0.49}}, "cell 3": {"from_its_crystal_eV": 2.52, "charge_correction_in_that_eV": 0.23, "film's_bonds_changed": "none", "neighbours_Å": "H 1.58, H 1.85, N 2.13, N 2.22, N 2.22, N 2.76", "guest's_Bader_charge_e": 0.33, "cell's_moment_μB": 1.0, "guest's_Hirshfeld_moment_μB": 0.71, "highest_filled_level": {"over_the_film's_valence_edge_eV": 0.93, "share_on_the_guest": 0.49}, "lowest_empty_level": {"over_the_film's_valence_edge_eV": 2.6, "share_on_the_guest": 0.53}, "atoms_within_3.6_Å_of_the_guest_xyz": "H -0.69 0.31 1.39; H 0.55 -1.69 -0.51; N -1.99 -0.68 -0.35; N 1.94 1.07 0.17; N -0.10 0.53 -2.16; Si 0.41 -0.77 2.16; Si -0.96 -1.93 -1.01; H 1.78 1.59 1.03; H -2.48 -0.99 0.48; N -1.64 2.09 -0.75; H 0.74 0.29 -2.68; Si -0.47 2.18 -2.03; Si -2.78 0.76 -1.00; Si 3.01 -0.25 0.66; N 2.19 -0.91 2.06; N -1.39 2.22 2.11; H 0.91 -3.15 0.75; N -1.07 -1.76 -2.71; N 3.15 -0.95 -0.94; Si -1.37 3.11 0.68; Si 2.30 2.39 -1.02; Si -1.41 -0.18 -3.21; N -0.55 -2.14 2.79; N 0.14 0.32 3.56"}, "cell 4": {"from_its_crystal_eV": 1.59, "charge_correction_in_that_eV": 0.22, "film's_bonds_changed": {"broken": {"Si–N": 3, "Si–H": 2}, "made": {"Si–N": 2, "Si–H": 1}}, "neighbours_Å": "H 1.61, N 1.99, N 2.25, N 2.49, N 2.52", "guest's_Bader_charge_e": 0.38, "cell's_moment_μB": 1.0, "guest's_Hirshfeld_moment_μB": 0.74, "highest_filled_level": {"over_the_film's_valence_edge_eV": -0.22, "share_on_the_guest": 0.34}, "lowest_empty_level": {"over_the_film's_valence_edge_eV": 1.22, "share_on_the_guest": 0.6}, "atoms_within_3.6_Å_of_the_guest_xyz": "H -0.40 -0.40 -1.51; N 1.26 1.51 0.29; N 0.20 0.37 2.21; Si 1.65 -0.96 -1.58; N -1.90 -1.30 0.96; N 0.44 -2.17 1.20; Si -0.53 1.66 -1.86; Si 1.67 1.33 1.94; H -2.65 -1.21 0.28; Si 0.52 -1.27 2.66; Si -1.10 -2.83 0.79; H 1.28 -2.69 1.00; N 3.06 -0.12 -1.13; Si 1.17 3.07 -0.21; N -0.32 3.19 -1.06; H -1.94 1.53 -2.31; N 1.74 -2.73 -1.32; N -1.28 -3.23 -0.91; Si -1.07 1.13 3.25"}}}, "+2": {"mean_from_its_crystal_eV": {"r²SCAN": 4.17, "r²SCAN+rVV10": 4.03, "PBEsol": 3.91}, "mean_from_the_free_atom_eV": {"r²SCAN": -2.1, "r²SCAN+rVV10": -2.64, "PBEsol": -3.86, "HSE06": -1.93, "DD-PBE0": -1.87}, "r²SCAN_lowest_sites": {"cell 1": {"from_its_crystal_eV": 5.24, "charge_correction_in_that_eV": 0.93, "film's_bonds_changed": "none", "neighbours_Å": "N 2.08, N 2.15, N 2.17, N 2.25, N 2.40, N 2.42, Si 2.55", "guest's_Bader_charge_e": 0.81, "cell's_moment_μB": 0, "highest_filled_level": {"over_the_film's_valence_edge_eV": -0.21, "share_on_the_guest": 0.69}, "lowest_empty_level": {"over_the_film's_valence_edge_eV": 2.02, "share_on_the_guest": 0.56}, "atoms_within_3.6_Å_of_the_guest_xyz": "N -1.91 0.02 -0.83; N 0.15 1.97 0.84; N 1.69 -0.92 1.01; N 1.24 1.31 -1.35; H 1.10 -1.75 1.14; N -0.37 -1.86 -1.46; N -1.42 -0.47 1.91; H 2.05 1.30 -0.70; Si -1.38 1.39 1.63; Si -2.50 -1.03 0.55; H -0.74 -2.60 -0.87; Si 0.44 2.79 -0.68; Si -1.65 -0.95 -2.24; Si -2.21 1.71 -0.97; N 2.18 -1.23 -1.88; Si 2.83 -1.38 -0.24; Si 1.60 2.25 1.83; Si 2.04 0.33 -2.62; Si 1.88 -0.44 2.74; N 1.14 1.07 3.00; N -1.09 2.92 -1.39; N -2.77 1.90 0.69; Si 0.99 -2.37 -2.41"}, "cell 2": {"from_its_crystal_eV": 4.52, "charge_correction_in_that_eV": 0.99, "film's_bonds_changed": {"broken": {"Si–H": 1}}, "neighbours_Å": "H 1.55, N 2.08, N 2.12, N 2.13, N 2.30", "guest's_Bader_charge_e": 0.54, "cell's_moment_μB": 0, "highest_filled_level": {"over_the_film's_valence_edge_eV": -0.89, "share_on_the_guest": 0.56}, "lowest_empty_level": {"over_the_film's_valence_edge_eV": 1.03, "share_on_the_guest": 0.45}, "atoms_within_3.6_Å_of_the_guest_xyz": "H -0.32 -0.86 1.26; N 1.74 0.93 -0.65; N -0.37 1.77 1.11; N -2.08 0.10 -0.42; N 0.35 -1.87 -1.30; Si 1.63 -0.86 1.57; H -1.06 2.28 0.54; Si 1.16 2.30 0.45; H -2.52 0.80 0.18; Si 1.13 1.02 -2.43; N -0.53 1.55 -2.44; Si -2.01 0.62 -2.16; Si 2.01 -2.26 -0.83; Si -2.81 -1.46 0.09; N 1.87 -2.45 0.87; N -1.65 -2.75 0.33; Si 0.03 -1.44 -2.99; N -1.58 -0.83 -2.91; N 3.11 0.17 1.40; Si 3.44 0.27 -0.36; Si -1.14 2.03 2.69; Si -0.77 -3.34 -1.01"}, "cell 3": {"from_its_crystal_eV": 3.28, "charge_correction_in_that_eV": 0.96, "film's_bonds_changed": "none", "neighbours_Å": "H 1.55, H 1.64, N 2.09, N 2.25, N 2.28, N 2.43", "guest's_Bader_charge_e": 0.51, "cell's_moment_μB": 0, "lowest_empty_level": {"over_the_film's_valence_edge_eV": 1.84, "share_on_the_guest": 0.46}, "atoms_within_3.6_Å_of_the_guest_xyz": "H -0.73 -0.56 1.25; H 0.68 -1.35 -0.63; N -1.95 -0.55 -0.52; N 2.00 1.02 0.02; N -0.08 0.60 -2.19; Si 0.64 -0.86 2.11; Si -0.93 -1.84 -1.17; N -0.76 1.75 1.51; H 1.90 1.57 0.88; H -2.52 -0.91 0.24; H -1.65 1.30 1.76; H 0.80 0.31 -2.62; N -1.67 2.32 -1.00; Si -2.73 0.91 -1.23; N 2.36 -0.95 1.89; Si -0.40 2.27 -2.21; Si 3.15 -0.27 0.49; Si -1.16 3.10 0.50; H 1.06 -3.22 0.53; N -0.91 -1.70 -2.85; N 0.34 0.28 3.42; N -0.31 -2.21 2.70; N 3.26 -0.96 -1.12; Si 2.41 2.36 -1.19; Si 0.16 1.97 2.99"}, "cell 4": {"from_its_crystal_eV": 3.66, "charge_correction_in_that_eV": 0.92, "film's_bonds_changed": {"broken": {"Si–N": 3, "Si–H": 1}, "made": {"Si–N": 2, "Si–H": 1}}, "neighbours_Å": "H 1.82, N 1.99, N 2.24, N 2.25, N 2.29, Si 2.63", "guest's_Bader_charge_e": 0.84, "cell's_moment_μB": 2.0, "guest's_Hirshfeld_moment_μB": 1.41, "highest_filled_level": {"over_the_film's_valence_edge_eV": -0.76, "share_on_the_guest": 0.3}, "lowest_empty_level": {"over_the_film's_valence_edge_eV": 0.22, "share_on_the_guest": 0.62}}}}, "+3": {"mean_from_its_crystal_eV": {"r²SCAN": 6.66, "r²SCAN+rVV10": 6.46, "PBEsol": 6.26}, "mean_from_the_free_atom_eV": {"r²SCAN": 0.38, "r²SCAN+rVV10": -0.21, "PBEsol": -1.51, "HSE06": 0.48, "DD-PBE0": 0.55}, "r²SCAN_lowest_sites": {"cell 1": {"from_its_crystal_eV": 7.71, "charge_correction_in_that_eV": 2.12, "film's_bonds_changed": "none", "neighbours_Å": "N 2.02, N 2.09, N 2.12, N 2.15, N 2.39, N 2.48", "guest's_Bader_charge_e": 1.15, "cell's_moment_μB": 1.0, "guest's_Hirshfeld_moment_μB": 0.77, "lowest_empty_level": {"over_the_film's_valence_edge_eV": -0.5, "share_on_the_guest": 0.66}, "atoms_within_3.6_Å_of_the_guest_xyz": "N -1.89 -0.01 -0.73; N 0.05 1.91 0.87; N 1.57 -0.98 1.04; N 1.18 1.26 -1.29; N -0.40 -1.89 -1.41; H 1.01 -1.83 1.18; H 2.00 1.29 -0.64; N -1.47 -0.47 1.95; Si -1.48 1.39 1.73; H -0.76 -2.61 -0.79; Si -2.58 -1.07 0.64; Si 0.37 2.81 -0.64; Si -1.70 -0.99 -2.17; Si -2.31 1.70 -0.89; N 2.13 -1.28 -1.84; Si 2.77 -1.44 -0.20; Si 2.00 0.27 -2.58; Si 1.52 2.22 1.88; Si 1.79 -0.48 2.80; N 1.03 1.03 3.04; N -1.18 2.88 -1.33; N -2.85 1.87 0.76; Si 0.93 -2.42 -2.38"}, "cell 2": {"from_its_crystal_eV": 6.65, "charge_correction_in_that_eV": 2.1, "film's_bonds_changed": {"broken": {"Si–H": 1}, "made": {"N–H": 1}}, "neighbours_Å": "N 2.09, N 2.19, N 2.31, Si 2.32, N 2.38, N 2.48", "guest's_Bader_charge_e": 0.36, "cell's_moment_μB": 1.0, "guest's_Hirshfeld_moment_μB": 0.7, "highest_filled_level": {"over_the_film's_valence_edge_eV": -1.16, "share_on_the_guest": 0.66}, "lowest_empty_level": {"over_the_film's_valence_edge_eV": 0.3, "share_on_the_guest": 0.59}}, "cell 3": {"from_its_crystal_eV": 6.12, "charge_correction_in_that_eV": 1.84, "film's_bonds_changed": "none", "neighbours_Å": "H 1.56, H 1.64, N 2.09, N 2.25, N 2.27, N 2.44", "guest's_Bader_charge_e": 0.51, "cell's_moment_μB": 1.0, "atoms_within_3.6_Å_of_the_guest_xyz": "H -0.73 -0.54 1.26; H 0.69 -1.35 -0.62; N -1.95 -0.55 -0.52; N 2.00 1.02 0.02; N -0.08 0.60 -2.19; Si 0.64 -0.85 2.10; Si -0.93 -1.84 -1.16; N -0.77 1.75 1.52; H 1.90 1.57 0.88; H -2.52 -0.90 0.24; H -1.66 1.30 1.76; H 0.80 0.30 -2.61; N -1.67 2.31 -0.99; Si -2.73 0.91 -1.22; N 2.36 -0.95 1.89; Si -0.39 2.27 -2.20; Si 3.15 -0.27 0.49; Si -1.16 3.11 0.51; H 1.06 -3.21 0.52; N -0.91 -1.70 -2.85; N 0.35 0.28 3.42; N -0.32 -2.21 2.70; Si 2.41 2.36 -1.19; Si 0.15 1.97 2.99; N 3.27 -0.96 -1.12; Si -1.28 -0.12 -3.36"}, "cell 4": {"from_its_crystal_eV": 6.14, "charge_correction_in_that_eV": 2.02, "film's_bonds_changed": {"broken": {"Si–N": 3, "Si–H": 1}, "made": {"Si–N": 2, "Si–H": 1}}, "neighbours_Å": "N 1.96, H 2.04, N 2.07, N 2.10, N 2.19", "guest's_Bader_charge_e": 1.1, "cell's_moment_μB": 1.0, "guest's_Hirshfeld_moment_μB": 0.73, "lowest_empty_level": {"over_the_film's_valence_edge_eV": -0.43, "share_on_the_guest": 0.63}, "atoms_within_3.6_Å_of_the_guest_xyz": "N 1.37 1.40 -0.04; H -0.37 0.57 -1.92; N 0.45 0.40 1.98; N 0.65 -1.87 0.71; N -1.69 -1.27 0.58; H 1.59 -2.13 0.39; H -2.46 -1.20 -0.09; Si 0.78 -1.25 2.36; Si 1.93 1.32 1.58; Si -0.83 -2.79 0.37; Si -0.85 1.15 3.01; Si -0.39 1.96 -2.68; Si 1.40 2.97 -0.62; Si 2.27 -1.16 -2.33; N -0.08 3.15 -1.48; Si -2.62 -1.12 2.15; N -2.43 0.55 2.57"}}}, "+4": {"mean_from_its_crystal_eV": {"r²SCAN": 9.76, "r²SCAN+rVV10": 9.51, "PBEsol": 9.15}, "mean_from_the_free_atom_eV": {"r²SCAN": 3.49, "r²SCAN+rVV10": 2.84, "PBEsol": 1.39, "HSE06": 3.35, "DD-PBE0": 3.39}, "r²SCAN_lowest_sites": {"cell 1": {"from_its_crystal_eV": 10.62, "charge_correction_in_that_eV": 3.54, "film's_bonds_changed": {"broken": {"Si–N": 1}, "made": {"Si–N": 1}}, "neighbours_Å": "N 1.84, N 2.07, N 2.19, N 2.20, N 2.26, N 2.28", "guest's_Bader_charge_e": 1.27, "cell's_moment_μB": 0, "highest_filled_level": {"over_the_film's_valence_edge_eV": -1.85, "share_on_the_guest": 0.53}, "lowest_empty_level": {"over_the_film's_valence_edge_eV": -0.73, "share_on_the_guest": 0.48}, "atoms_within_3.6_Å_of_the_guest_xyz": "N -1.72 0.42 -0.50; N 1.01 1.55 -0.93; N -0.21 1.80 1.22; N 1.23 -0.96 1.55; N -0.82 -1.84 -1.04; N 1.63 -1.05 -1.21; H 1.83 1.62 -0.27; H 0.61 -1.76 1.70; H -1.21 -2.40 -0.28; Si -2.03 -0.78 -1.73; Si 1.73 0.45 -2.16; Si 2.45 -1.38 0.36; Si 0.07 2.93 -0.17; Si -1.74 1.24 2.17; Si 0.56 -2.33 -1.92; Si -2.52 1.93 -0.44; N -1.93 -0.55 2.69; Si 1.22 2.23 2.29; N -1.61 -0.04 -3.17"}, "cell 2": {"from_its_crystal_eV": 9.57, "charge_correction_in_that_eV": 3.73, "film's_bonds_changed": {"broken": {"Si–H": 1}, "made": {"N–H": 1}}, "neighbours_Å": "N 2.04, N 2.24, N 2.26, N 2.30, N 2.37, Si 2.37, N 2.44", "guest's_Bader_charge_e": 0.66, "cell's_moment_μB": 0, "lowest_empty_level": {"over_the_film's_valence_edge_eV": -0.13, "share_on_the_guest": 0.55}, "atoms_within_3.6_Å_of_the_guest_xyz": "N 0.33 -1.30 -1.53; N -1.94 0.90 -0.68; N 1.49 1.49 -0.81; N -1.49 -1.75 0.20; N 1.63 -1.57 0.68; Si 1.74 -0.08 1.61; H -1.34 -0.35 1.93; N -0.24 2.11 1.21; H -0.98 2.23 0.51; Si 2.01 -1.56 -1.04; H -2.34 1.64 -0.09; Si -2.82 -0.57 -0.11; Si -0.82 -2.68 -1.22; Si 1.07 2.89 0.34; N -1.52 -1.02 2.70; Si 1.02 1.73 -2.59; Si -0.02 -0.76 -3.20; Si -1.34 -2.54 1.77; N 1.17 -0.39 3.18; N 3.06 0.96 1.24; Si -2.00 1.41 -2.42; N -1.60 -0.12 -3.08; Si 3.33 1.01 -0.57"}, "cell 3": {"from_its_crystal_eV": 9.37, "charge_correction_in_that_eV": 3.42, "film's_bonds_changed": {"broken": {"Si–N": 1, "Si–H": 1}, "made": {"Si–N": 2, "N–H": 1}}, "neighbours_Å": "N 2.10, N 2.17, N 2.20, N 2.43, N 2.45, N 2.50", "guest's_Bader_charge_e": 0.87, "cell's_moment_μB": 0, "highest_filled_level": {"over_the_film's_valence_edge_eV": -1.47, "share_on_the_guest": 0.73}, "lowest_empty_level": {"over_the_film's_valence_edge_eV": 0.44, "share_on_the_guest": 0.63}, "atoms_within_3.6_Å_of_the_guest_xyz": "N 0.84 1.85 0.55; N -1.63 1.22 0.74; N 0.26 0.08 2.18; N -0.67 -2.25 -0.62; N 2.16 0.23 -1.13; N -0.19 -0.47 -2.45; H 0.29 -2.60 -0.58; Si -1.53 0.43 2.31; Si 1.79 1.97 -0.94; H 0.55 -0.77 2.66; Si 1.78 1.12 1.96; Si 1.48 -0.76 -2.40; Si -0.71 2.78 0.77; H -0.78 -2.06 2.22; Si -1.15 -1.89 -2.24; H -0.46 0.18 -3.19; Si -2.86 1.62 -0.45; N -1.94 1.95 -1.94; H 2.69 -1.03 1.83; H -2.06 1.15 -2.54; Si -1.71 -3.09 0.48; N 1.63 -2.47 -2.01"}, "cell 4": {"from_its_crystal_eV": 9.48, "charge_correction_in_that_eV": 3.34, "film's_bonds_changed": {"broken": {"Si–N": 3, "Si–H": 1}, "made": {"Si–N": 2, "Si–H": 1}}, "neighbours_Å": "N 1.98, H 2.06, N 2.06, N 2.10, N 2.17", "guest's_Bader_charge_e": 1.12, "cell's_moment_μB": 0.0, "guest's_Hirshfeld_moment_μB": 0.75, "highest_filled_level": {"over_the_film's_valence_edge_eV": -2.07, "share_on_the_guest": 0.51}, "atoms_within_3.6_Å_of_the_guest_xyz": "N 1.38 1.42 -0.05; H -0.41 0.61 -1.92; N 0.46 0.42 1.97; N 0.66 -1.85 0.72; N -1.68 -1.25 0.58; H 1.60 -2.12 0.40; H -2.45 -1.17 -0.09; Si 0.78 -1.23 2.36; Si 1.94 1.33 1.56; Si -0.83 -2.77 0.37; Si 1.38 2.96 -0.66; Si -0.84 1.17 3.01; Si -0.41 1.98 -2.69; Si 2.28 -1.13 -2.32; N -0.07 3.19 -1.50; Si -2.62 -1.09 2.16; N -0.97 -3.19 -1.32; N -2.42 0.57 2.58"}}}}, "doubts": ["Some of these results are doubtful; see the notes after them."], "notes_on_the_results": {"doubts": ["At charge −1 in cell 2, the film ends 0.31 eV lower in r²SCAN once the guest is taken out again, and that gain isn't counted.", "At charge −1, the cells' sites rank quite differently in PBEsol than in r²SCAN, so the mean there is probably too high, and its levels unsure.", "At charge 0 in cell 2, the film ends 0.28 eV lower in r²SCAN once the guest is taken out again, and that gain isn't counted.", "At charge +1 in cell 2, the film ends 0.31 eV lower in r²SCAN once the guest is taken out again, and that gain isn't counted.", "At charge +2 in cell 2, the film ends 0.31 eV lower in r²SCAN once the guest is taken out again, and that gain isn't counted.", "At charge +2, the cells' sites rank quite differently in PBEsol than in r²SCAN, so the mean there is probably too high, and its levels unsure.", "At charge +3 in cell 3, in r²SCAN, r²SCAN+rVV10, PBEsol, HSE06 and DD-PBE0, a hole lies in the film, or in a new bond between its anions.", "At charge +3 in cell 3, the program questions the state or energy in HSE06 (gap_may_close).", "At charge +3 in cell 3, the program questions the state or energy in r²SCAN, r²SCAN+rVV10 and PBEsol (unconfirmed_state).", "At charge +3 in cell 4, the guest binds to or undoes a flaw of the cell's own (N with 2 bonds), which may hold some of the charge, and may be rarer in a real film.", "At charge +3, the cells' sites rank quite differently in PBEsol, HSE06 and DD-PBE0 than in r²SCAN, so the mean there is probably too high, and its levels unsure.", "At charge +4 in cell 4, in r²SCAN, r²SCAN+rVV10, PBEsol, HSE06 and DD-PBE0, a hole lies in the film, or in a new bond between its anions.", "At charge +4 in cell 4, the state in r²SCAN, r²SCAN+rVV10, PBEsol, HSE06 and DD-PBE0 has a moment of about 0 μB, but the structure was found with 2.", "At charge +4 in cell 4, the program questions the state or energy in r²SCAN, r²SCAN+rVV10 and PBEsol (cancelled_moments).", "At charge +4 in cell 4, the guest binds to or undoes a flaw of the cell's own (N with 2 bonds), which may hold some of the charge, and may be rarer in a real film.", "At charge +4, the cells' sites rank quite differently in PBEsol and DD-PBE0 than in r²SCAN, so the mean there is probably too high, and its levels unsure."]}, "run_times": ["the guest's starting places, by geometry alone, 4 runs: 12 to 13 s each on 4 vCPUs (AMD EPYC).", "relaxations with a learned potential, and not DFT, 48 runs (133 atoms): 5 to 34 s each on one shared H100.", "relaxations at each charge, in r²SCAN at the searches' cutoff, in our DFT code, 4 runs (133 atoms): 282 to 340 s each on one H200.", "relaxations at each charge, in r²SCAN at the searches' cutoff, in our DFT code, 19 runs (133 atoms): 126 to 1,406 s each on 4 vCPUs (AMD EPYC, AMD EPYC 9755).", "relaxations of the film with the guest taken out, in r²SCAN at the searches' cutoff, in our DFT code, 13 runs (132 atoms): 128 to 1,053 s each on 4 vCPUs (AMD EPYC, AMD EPYC 9755).", "single points in r²SCAN, with the search for lower states, in our DFT code, 12 runs (132 atoms): 44 to 398 s each on 8 vCPUs (AMD EPYC, AMD EPYC 9755).", "single points in r²SCAN, then r²SCAN+rVV10, then PBEsol, with the search for lower states, in our DFT code, 28 runs (132 to 133 atoms): 40 to 534 s each on 8 vCPUs (AMD EPYC, AMD EPYC 9755, Intel Xeon).", "single points in HSE06, then DD-PBE0, with the search for lower states, in our DFT code, 20 runs (132 to 133 atoms): 13 to 44 s each on one H200.", "single points in HSE06, then DD-PBE0, with the search for lower states, in our DFT code, 8 runs (133 atoms): 26 to 51 s each on one H100.", "the free atom in r²SCAN, in our DFT code (1 atoms): 29 s on 8 vCPUs (AMD EPYC).", "the free atom in r²SCAN+rVV10, in our DFT code (1 atoms): 34 s on 8 vCPUs (AMD EPYC).", "the free atom in PBEsol, in our DFT code (1 atoms): 9 s on 8 vCPUs (AMD EPYC).", "the free atom in HSE06, in our DFT code (1 atoms): 70 s on 8 vCPUs (AMD EPYC).", "the free atom in DD-PBE0, in our DFT code (1 atoms): 74 s on 8 vCPUs (AMD EPYC).", "the guest's own crystal, relaxed in r²SCAN, in our DFT code (2 atoms): 16 s on 8 vCPUs (AMD EPYC).", "the guest's own crystal, relaxed in r²SCAN+rVV10, in our DFT code (2 atoms): 17 s on 8 vCPUs (AMD EPYC).", "the guest's own crystal, relaxed in PBEsol, in our DFT code (2 atoms): 9 s on 8 vCPUs (AMD EPYC)."]}